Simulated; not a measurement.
{"formula": "Bi2Se3", "space_group": "R-3m", "property": "a dopant's or impurity's charge states, levels and formation energy", "of": {"defect": "interstitial O"}, "series": ["Guests between the atoms in Bi2Se3 (R-3m)", "O between the atoms in different crystals"], "results": {"r²SCAN+rVV10": {"method": {"name": "r²SCAN+rVV10 supercell at one k-point, searched from several starting structures in PBEsol, corrected for its size, and set against HSE06's band edges, with the energies of the states that are stable or nearly so from a larger supercell of 95 atoms at four k-points", "program": "VASP 6.6.1 for the supercells and the alignment of the band edges, and our DFT code for the host's permittivities, gap in HSE06 and competing phases, with our own scripts for the search, the relaxations and the size correction", "known_error": "As it's run here, against 10 measured levels of interstitials (all in Si or Ge), this method was 0.08 eV off on average, or 7% of the gap (18% at worst), where guessing mid-gap is 27% off. Any that it didn't find in the gap (2) count as at its edge. That passed our mark. For impurities of all sorts it missed our pass mark in Ge, since it lacked over a fifth of the levels and it often mistook the change from one guest to another: 29 levels were 24% of the gap off on average, and mostly too high. The tests of the method as it's run here weren't blind: the calculation, and our rules for which values count, were refined after results on those cases had been seen, though nothing was fitted to them. Formation energies were checked only for 8 interstitial 3d metals in Si, and were 0.43 eV (16%) from measured ones on average, and mostly too low.", "formation_energies": "They are VASP's, all raised by 0.10 eV, which is our DFT code's difference from it on single points at a charge of 0, each with its own elements. That is because VASP's PAW files here are lighter."}, "values": {"host_band_gap_in_HSE06_eV": 0.81, "stable_charges": [0, -2], "further_charges_may_be_stable": true, "transition_levels": [{"charges": "0/-2", "above_valence_band_eV": 0.49, "below_conduction_band_eV": 0.32}], "formation_energy_with_fermi_level_at_valence_band_top_eV": {"0": 1.5, "-2": 2.48}, "formation_energy_with_fermi_level_in_mid_gap_eV": 1.5, "growth_for_these_energies": {"favours_the_defect": "most", "chemical_potentials_from_elements_at_0_K_eV": {"O": -1.69}, "in_equilibrium_with": ["elemental Se", "solid Bi₂O₂Se from the Materials Project"]}}, "bader_charges": {"method": "Bader's partition of r²SCAN+rVV10's density in our DFT code, on VASP's structures and spins, in units of e. They are usually much smaller than formal charges.", "by_the_cell's_charge": {"0": {"guest": -1.14, "nearest_neighbours": [{"element": "Bi", "count": 3, "mean_charge": 1.27, "in_the_perfect_crystal": 1.11}, {"element": "Se", "count": 1, "mean_charge": -0.07, "in_the_perfect_crystal": -0.66}]}, "−2": {"guest": -1.19, "nearest_neighbours": [{"element": "Bi", "count": 3, "mean_charge": 1.27, "in_the_perfect_crystal": 1.11}]}}}, "second_code": {"method": "Our DFT code repeated the stable states in r²SCAN+rVV10 as single points on VASP's structures and spins, with its own PAW files and its own energies of the elements. It then searched each for a lower electronic state, with the spin free and the atoms held. The structures, the band edges, any change in a larger supercell and any hydrogen-like estimate are taken from the first calculation, so those aren't checked.", "levels_above_valence_band": {"(0/−2)": {"VASP_eV": 0.49, "dft_eV": 0.48, "difference_as_percent_of_the_gap": -1.4}}, "formation_energy_from_the_elements_in_mid_gap": {"VASP_eV": -0.29, "dft_eV": -0.19, "difference_as_percent": 35.3}, "search_by_charge": {"0": "It found no state more than 0.05 eV lower.", "−2": "It found no state more than 0.05 eV lower."}}}, "HSE06": {"method": {"name": "HSE06 supercell at one k-point, with the atoms relaxed from where r²SCAN+rVV10 left them after a search in PBEsol, and corrected for its size, with r²SCAN+rVV10's changes of energy in a larger supercell of 95 atoms at four k-points", "program": "Our DFT code, after the semilocal runs in VASP 6.6.1, with our own scripts for the search, the relaxations and the size correction", "known_error": "As it's run here, against 9 measured levels of interstitials (all in Si or Ge), this method was 0.13 eV off on average, or 12% of the gap (28% at worst), where guessing mid-gap is 26% off. Any that it didn't find in the gap (2) count as at its edge. That missed our pass mark, since it lacked over a fifth of the levels. It gave no value for 1 more. For impurities of all sorts it missed our pass mark in Ge, since it lacked over a fifth of the levels and it often mistook the change from one guest to another: 30 levels were 24% of the gap off on average, and mostly too high. The tests of the method as it's run here weren't blind: the calculation, and our rules for which values count, were refined after results on those cases had been seen, though nothing was fitted to them."}, "values": {"host_band_gap_eV": 0.84, "stable_charges": [0, -2], "further_charges_may_be_stable": true, "transition_levels": [{"charges": "0/-2", "above_valence_band_eV": 0.57, "below_conduction_band_eV": 0.27}]}}, "DD-RSH-CAM": {"method": {"name": "DD-RSH-CAM supercell at one k-point, with the atoms relaxed from where r²SCAN+rVV10 left them after a search in PBEsol, and corrected for its size, with r²SCAN+rVV10's changes of energy in a larger supercell of 95 atoms at four k-points", "program": "Our DFT code, after the semilocal runs in VASP 6.6.1, with our own scripts for the search, the relaxations and the size correction", "known_error": "As it's run here, against 9 measured levels of interstitials (all in Si or Ge), this method was 0.23 eV off on average, or 20% of the gap (54% at worst), and mostly too high, where guessing mid-gap is 26% off. Any that it didn't find in the gap (2) count as at its edge. That missed our pass mark, since it lacked over a fifth of the levels. It gave no value for 1 more. For impurities of all sorts it missed our pass mark in Ge, since it lacked over a fifth of the levels and it often mistook the change from one guest to another: 30 levels were 23% of the gap off on average, and mostly too high. The tests of the method as it's run here weren't blind: the calculation, and our rules for which values count, were refined after results on those cases had been seen, though nothing was fitted to them."}, "values": {"host_band_gap_eV": 0.75, "stable_charges": [0, -2], "further_charges_may_be_stable": true, "transition_levels": [{"charges": "0/-2", "above_valence_band_eV": 0.47, "below_conduction_band_eV": 0.28}]}}}, "agreement": "The functionals r²SCAN+rVV10, HSE06 and DD-RSH-CAM agree that this defect can turn negative (an acceptor level), and that it is stable at a charge of 0 and −2. A level counts here however deep it is, and needn't dope the crystal. Further charges may be stable in each. The one level that can be compared is (0/−2): r²SCAN+rVV10, HSE06 and DD-RSH-CAM put it 60%, 68% and 63% of the way up their gaps, and differ by 8% of the gap. These results aren't independent: the hybrids start from r²SCAN+rVV10's structures and spins, or from each other's, and try no other charge, and r²SCAN+rVV10 takes HSE06's band edges.", "formation_energy_from_the_elements_in_mid_gap": {"about": "The guest comes from its element at 0 K, and any atom that it replaces returns to its own, so no compound limits their chemical potentials. The Fermi level is in the middle of HSE06's gap, and each method has its own lowest charge there. The elements have r²SCAN's structures and magnetic orders in each method, but for weak moments and moves worth under 0.05 eV, and any change that r²SCAN found in a larger supercell is added in each. Unless it's noted otherwise, the r²SCAN and rev-vdW-DF2 values are VASP's, shifted by our DFT code's difference from it on single points in r²SCAN. The HSE06 value comes from the same code and supercells as its levels, with no dispersion forces. The rev-vdW-DF2 value comes from single points in VASP on r²SCAN's structures and spins, at each charge within 0.5 eV of the lowest in r²SCAN. HSE06's and rev-vdW-DF2's formation energies haven't been checked against measurements.", "r²SCAN+rVV10": {"program": "VASP, shifted towards our DFT code", "charge": 0, "energy_eV": -0.19}, "HSE06": {"program": "our DFT code", "charge": 0, "energy_eV": 0.18, "by_charge_with_fermi_level_at_valence_band_top_eV": {"0": 0.18, "−2": 1.32}}, "rev-vdW-DF2": {"program": "VASP, shifted towards our DFT code", "charge": 0, "energy_eV": -0.38}, "agreement": {"on_the_sign": "they disagree", "spread_eV": 0.56, "spread_as_percent_of_the_mean_size": 224}}, "explaining_quantities": {"about": "These are for the first supercell, and the charges that came out stable, except those whose energy is only an estimate. Each functional relaxes from the last one's structure, and stops once it's predicted to gain under 8 meV more (16 in r²SCAN, after its first step), so distances may be a few hundredths of an Å off its own minimum, or still the last one's. One k-point can split bonds that should be equal, by as much as 6% for a soft centre in a narrow gap, and so a splitting of that size doesn't show a real distortion. A guest's move off its site may be false too. Orbitals are Kohn–Sham ones at the supercell's one k-point, which misses the band edges, and count from that functional's own valence-band top with no correction for the cell's charge, so they aren't transition levels. The nearest atoms needn't all be bonded.", "host_band_edges_on_r²SCAN+rVV10's_structure_with_the_mean_potentials_aligned": {"r²SCAN+rVV10": {"valence_band_top_eV": 0.0, "conduction_band_bottom_eV": 0.59}, "HSE06": {"valence_band_top_eV": -0.17, "conduction_band_bottom_eV": 0.64}}, "host_static_permittivity_in_r²SCAN_principal_values": [14.5, 81.7, 81.7], "r²SCAN+rVV10": {"moments_and_shares": "within VASP's atomic spheres", "by_charge": {"0": {"nearest_atoms_Å": {"Se": [2.13], "Bi": [2.19, 2.48, 2.52]}, "largest_move_of_a_host_atom_Å": 1.03, "the_cell's_moment_μB": 0, "highest_filled_orbital": {"eV": -0.31, "percent_on_the_guest": 2}, "lowest_empty_orbital": {"eV": 1.07, "percent_on_the_guest": 4}}, "-2": {"nearest_atoms_Å": {"Bi": [2.22, 2.24, 2.24], "Se": [2.85]}, "largest_move_of_a_host_atom_Å": 0.39, "the_cell's_moment_μB": 0, "highest_filled_orbital": {"eV": -0.24, "percent_on_the_guest": 1}, "lowest_empty_orbital": {"eV": 1.13, "percent_on_the_guest": 1}}}}, "HSE06": {"moments_and_shares": "Hirshfeld's and Voronoi's, in our DFT code", "by_charge": {"0": {"nearest_atoms_Å": {"Se": [2.09], "Bi": [2.18, 2.49, 2.53]}, "largest_move_of_a_host_atom_Å": 1.02, "the_cell's_moment_μB": 0, "highest_filled_orbital": {"eV": -0.31, "percent_on_the_guest": 2}, "lowest_empty_orbital": {"eV": 1.38, "percent_on_the_guest": 2}}, "-2": {"nearest_atoms_Å": {"Bi": [2.21, 2.23, 2.23], "Se": [2.84]}, "largest_move_of_a_host_atom_Å": 0.4, "the_cell's_moment_μB": 0, "highest_filled_orbital": {"eV": -0.25, "percent_on_the_guest": 1}, "lowest_empty_orbital": {"eV": 1.4, "percent_on_the_guest": 1}}}}, "DD-RSH-CAM": {"moments_and_shares": "Hirshfeld's and Voronoi's, in our DFT code", "by_charge": {"0": {"nearest_atoms_Å": {"Se": [2.08], "Bi": [2.14, 2.48, 2.54]}, "largest_move_of_a_host_atom_Å": 1.01, "the_cell's_moment_μB": 0, "highest_filled_orbital": {"eV": -0.33, "percent_on_the_guest": 1}, "lowest_empty_orbital": {"eV": 1.28, "percent_on_the_guest": 2}}, "-2": {"nearest_atoms_Å": {"Bi": [2.18, 2.2, 2.2], "Se": [2.85]}, "largest_move_of_a_host_atom_Å": 0.39, "the_cell's_moment_μB": 0, "highest_filled_orbital": {"eV": -0.28, "percent_on_the_guest": 1}, "lowest_empty_orbital": {"eV": 1.31, "percent_on_the_guest": 1}}}}}, "structure": {"host": {"relaxed_in": "r²SCAN+rVV10", "relaxed_by": "our DFT code", "cell": {"a": 4.145, "c": 29.28}, "sites": [["Bi", "6c", 0, 0, 0.3994], ["Se", "3a", 0, 0, 0], ["Se", "6c", 0, 0, 0.2143]], "starting_structure": "a measured one from the Crystallography Open Database"}, "defect_in_r²SCAN+rVV10": {"supercell_vectors_Å": [[-10.362, 3.589, 0.0], [-4.145, -4.786, -9.76], [-6.217, -5.982, 9.76]], "the_16_nearest_atoms_from_the_guest_by_charge_Å": {"0": [["Se", -0.92, -0.56, 1.84], ["Bi", 1.83, 1.02, -0.65], ["Bi", -2.33, 0.82, -0.21], ["Bi", -0.39, -2.48, -0.25], ["Se", 1.76, -1.43, -2.46], ["Se", -0.27, 2.24, -2.5], ["Se", -2.41, -1.42, -2.33], ["Se", 1.73, 3.33, 1.05], ["Se", 3.78, -0.21, 1.05], ["Se", -2.37, 3.38, 1.1], ["Se", 1.75, -3.79, 1.11], ["Bi", -0.35, -0.26, -4.3], ["Se", -0.31, 2.2, 3.9], ["Se", 1.83, -1.39, 3.88], ["Bi", -0.32, 4.57, -0.47], ["Bi", 3.79, -2.6, -0.49]], "-2": [["Bi", -0.01, 2.11, -0.69], ["Bi", -1.84, -1.08, -0.68], ["Bi", 1.84, -1.07, -0.7], ["Se", 0.01, -2.76, 0.73], ["Se", 2.4, 1.38, 0.71], ["Se", -2.4, 1.36, 0.74], ["Se", -0.02, -0.02, -3.04], ["Se", -0.01, -0.01, 3.44], ["Se", 4.1, -2.39, 0.68], ["Se", 0.02, 4.78, 0.67], ["Se", -4.15, -2.4, 0.67], ["Se", 4.02, 0.03, -2.89], ["Se", -2.07, 3.52, -2.84], ["Se", 2.05, 3.53, -2.86], ["Bi", 4.23, 2.46, -0.98], ["Se", -2.02, -3.56, -2.86]]}}}, "notes": {"on all the methods": ["Charges from 0 to −2 were calculated, in a supercell of 50 atoms whose images lie 11.0 Å apart. There, at one mean-value k-point, away from Γ, VASP relaxed 65 defect structures with PBEsol, and then, with r²SCAN+rVV10, the best at each charge that the defect held. A relaxation stops, often at its first step in the second functional, once it is predicted to gain under 4 meV more in the first or 8 meV in the second (16 after its first step), and that gain is counted. One that runs out of steps may have up to 50 meV left. The size correction (after Kumagai and Oba) uses a static permittivity of 15 to 82 by axis. Of the structures in PBEsol, 48 began from random places, at charges of 0 and −2, and 14 of these came to no usable end. An earlier best structure at each such charge was also relaxed further in PBEsol, towards a tolerance of 0.2 meV. Where PBEsol left other forms near the best there, the lowest few were relaxed in r²SCAN+rVV10 too. Last, two in PBEsol began from the best structure of a nearby charge. That stage found no clearly lower state that is counted. Since the first supercell's size can decide between close structures, one more of them, at a charge of 0, was relaxed in r²SCAN+rVV10 in a larger one too. No clearly lower state came of that.", "Only its likeliest places and some random ones were calculated, so a lower one may have been missed.", "A guest that takes a host atom's site, and leaves that atom between the others, can count as this defect too, but the search often misses such forms. The values aren't compared with those of the two as separate defects, which may cost less.", "Only the nearest neighbours are listed, so longer bonds may be left out.", "Every value leaves out spin–orbit coupling, which in r²SCAN+rVV10 narrows the host's gap by 0.55 eV (91%).", "The host was relaxed with its symmetry kept. On a coarser k-mesh that both codes took, VASP's gap with the supercell's PAW files differs from our DFT code's in HSE06 by +0.001 eV (+0.1%), and in DD-RSH-CAM by +0.022 eV (+3.0%).", "DD-RSH-CAM's share of exact exchange comes from the electronic permittivity in r²SCAN, and wasn't made self-consistent. Fitted to the screening in the random-phase approximation on r²SCAN's bands, its inverse range is 1.19 Å⁻¹.", "Spin–orbit coupling closes the host's gap in r²SCAN, or nearly does, and may invert its bands, so that gap's change may understate how far the edges move.", "The search can still miss a lower structure. In 91 settled defects of a random sample, twelve further random starting structures at each charge that they held lowered the least energy at some Fermi level by over 0.1 eV in 11, in r²SCAN's first supercell. The median of those falls was 0.4 eV (17% of the gap), and the largest 1.9 eV. Counting unstable charges too, 27 of 424 states fell by over 0.1 eV. This record's search had one more round than was tested there, and how often that still misses a structure wasn't measured.", "To scale any error here, 0.1 eV is 12% of this crystal's gap in HSE06. The tests and other runs of ours that the methods' notes cite mostly used earlier builds of the programs."], "on r²SCAN+rVV10": ["Aligned by the mean electrostatic potential, HSE06's valence-band top lies 0.17 eV below r²SCAN+rVV10's, and its conduction-band bottom 0.05 eV above r²SCAN+rVV10's, whose gap is 0.59 eV with the supercell's settings. Unless it is said below, a deep level stays put while those edges move, so its depth changes by that edge's shift.", "With r²SCAN+rVV10, VASP also relaxed the states that are stable or nearly so in a larger supercell, of 95 atoms whose images lie 14.3 Å apart, and corrected them likewise. That changed their energies by +0.14 eV at 0 and +0.10 eV at −2. In that cell they and the perfect crystal were last relaxed with four k-points in place of one, which by itself changed their energies by up to 0.22 eV. The results include those changes, while the structures are the first cell's. Any other charge takes the change of the nearest one that was repeated. Counting from the valence-band top, the first cell alone gave (0/−2) at 0.51 eV. A still larger cell might move the formation energy by up to as much again, either way.", "The level (0/−2) takes more than one electron at once, and there the charge −1 lies at most 0.32 eV higher (which is what a free electron adds to the charge of 0), so the size of any negative U isn't known.", "At a charge of −2, it has 3 Bi at 2.23 Å. At a charge of 0, it has 1 Se at 2.13 Å and 3 Bi at 2.19 to 2.52 Å, and one Se atom has moved 1.0 Å away from it, and two Se have formed a bond of 2.59 Å.", "From its element at 0 K, whatever else that would form, it costs 1.69 eV less.", "No run was made at a positive charge, since the search stops where PBEsol shows no level of the defect's own for more holes, so such a state isn't ruled out.", "O₂ is taken as no richer than at 1000 K and 1 bar, and all else is at 0 K.", "The chemical potentials rest on energies at 0 K in r²SCAN+rVV10, by our DFT code, of the elements, the host and any competing phases, each relaxed within its symmetry and searched for lower magnetic states in small cells. Those phases were picked from lists of known and predicted crystals by earlier calculations and learned potentials' estimates, so one may have been missed. Unmeasured cells that seem to be only the host with a little of the guest weren't counted."], "on HSE06": ["Our DFT code then relaxed the perfect cell and two of the defect's structures in HSE06, on the same lattice but without dispersion forces. The perfect cell's atoms moved by up to 0.03 Å, which gained 0.04 eV, and the defect's structures were given the same moves beforehand. The valence-band top and the gap of 0.84 eV are HSE06's by our DFT code for the crystal's own cell, whose atoms were relaxed likewise, but on a k-mesh and with its symmetry kept. That widened the gap by 0.03 eV.", "At each structure's end our DFT code searched for a lower electronic state, with the net spin free. The atoms were held in that search, so it can miss a state that is lower only once they have moved. For the states that count it found none more than 0.03 eV lower.", "With r²SCAN+rVV10, VASP also relaxed the states that are stable or nearly so in a larger supercell, of 95 atoms whose images lie 14.3 Å apart, and corrected them likewise. That changed their energies by +0.14 eV at 0 and +0.10 eV at −2. In that cell they and the perfect crystal were last relaxed with four k-points in place of one, which by itself changed their energies by up to 0.22 eV. HSE06 wasn't run in that cell, and its energies at those charges are given the same changes. Any other charge takes the change of the nearest one that was repeated.", "As the Fermi level rises through the gap, the defect's charge goes from 0 to −2. (0/−2) lies 0.57 eV above the valence-band top and 0.27 eV below the conduction-band bottom. It takes more than one electron at once, and there the charge −1 lies at most 0.27 eV higher (which is what a free electron adds to the charge of 0), so the size of any negative U isn't known. No positive state was found to be stable in the gap.", "Counting from the valence-band top, the study from r²SCAN+rVV10's energies, in HSE06's gap of 0.81 eV on r²SCAN's structure, has (0/−2) at 0.49 eV.", "At a charge of −2, it has 3 Bi at 2.22 Å. At a charge of 0, it has 1 Se at 2.09 Å and 3 Bi at 2.18 to 2.53 Å, and one Se atom has moved 1.0 Å away from it, and two Se have formed a bond of 2.60 Å.", "The defect's own relaxation in HSE06 gained 0.02 eV at 0 and 0.02 eV at −2.", "No run was made at a positive charge, since the search stops where PBEsol shows no level of the defect's own for more holes, so such a state isn't ruled out. That near the conduction-band bottom, and at so high a charge, (0/−2) may not lie in the gap at all, given the error of the correction for the cell's size."], "on DD-RSH-CAM": ["Our DFT code then relaxed the perfect cell and two of the defect's structures in DD-RSH-CAM, on the same lattice but without dispersion forces. The perfect cell's atoms moved by up to 0.02 Å, which gained 0.01 eV, and the defect's structures were given the same moves beforehand. The valence-band top and the gap of 0.75 eV are DD-RSH-CAM's by our DFT code for the crystal's own cell, whose atoms were relaxed likewise, but on a k-mesh and with its symmetry kept. That widened the gap by 0.02 eV. DD-RSH-CAM's share of exact exchange falls from 100% at short range to 6% at long range, which is the inverse of the crystal's electronic permittivity, and is half way between at 0.4 Å.", "At each structure's end our DFT code searched for a lower electronic state, with the net spin free. The atoms were held in that search, so it can miss a state that is lower only once they have moved. For the states that count it found none more than 0.03 eV lower.", "With r²SCAN+rVV10, VASP also relaxed the states that are stable or nearly so in a larger supercell, of 95 atoms whose images lie 14.3 Å apart, and corrected them likewise. That changed their energies by +0.14 eV at 0 and +0.10 eV at −2. In that cell they and the perfect crystal were last relaxed with four k-points in place of one, which by itself changed their energies by up to 0.22 eV. DD-RSH-CAM wasn't run in that cell, and its energies at those charges are given the same changes. Any other charge takes the change of the nearest one that was repeated.", "As the Fermi level rises through the gap, the defect's charge goes from 0 to −2. (0/−2) lies 0.47 eV above the valence-band top and 0.28 eV below the conduction-band bottom. It takes more than one electron at once, and there the charge −1 lies at most 0.28 eV higher (which is what a free electron adds to the charge of 0), so the size of any negative U isn't known. No positive state was found to be stable in the gap.", "Counting from the valence-band top, the study from r²SCAN+rVV10's energies, in HSE06's gap of 0.8 eV, has (0/−2) at 0.49 eV. That puts (0/−2) 0.32 eV below HSE06's conduction-band bottom.", "At a charge of −2, it has 3 Bi at 2.20 Å. At a charge of 0, it has 1 Se at 2.08 Å and 3 Bi at 2.14 to 2.54 Å, and one Se atom has moved 1.0 Å away from it, and two Se have formed a bond of 2.57 Å.", "The defect's own relaxation in DD-RSH-CAM gained 0.04 eV at 0 and 0.03 eV at −2.", "No run was made at a positive charge, since the search stops where PBEsol shows no level of the defect's own for more holes, so such a state isn't ruled out. That near the conduction-band bottom, and at so high a charge, (0/−2) may not lie in the gap at all, given the error of the correction for the cell's size."]}, "run_times": ["HSE06 single point, with a search for lower states, in our DFT code (50 atoms): 584 s on 8 vCPUs (AMD EPYC).", "HSE06 relaxation, with a search for lower states, in our DFT code, 3 runs (50 to 51 atoms): 490 to 1,391 s each on 8 vCPUs (AMD EPYC, Intel Xeon).", "HSE06 band edges of the host in our DFT code, 2 runs (5 atoms): 24 s each on 16 vCPUs (AMD EPYC).", "HSE06 relaxation of the host's own cell in our DFT code (5 atoms): 45 s on 8 vCPUs (Intel Xeon).", "DD-RSH-CAM single point, with a search for lower states, in our DFT code (50 atoms): 784 s on 8 vCPUs (AMD EPYC).", "DD-RSH-CAM relaxation, with a search for lower states, in our DFT code, 3 runs (50 to 51 atoms): 674 to 3,446 s each on 8 vCPUs (AMD EPYC, Intel Xeon).", "DD-RSH-CAM band edges of the host in our DFT code, 2 runs (5 atoms): 38 to 48 s each on 16 vCPUs (AMD EPYC, Intel Xeon).", "DD-RSH-CAM relaxation of the host's own cell in our DFT code (5 atoms): 32 s on 8 vCPUs (AMD EPYC).", "HSE06 single point of a reference in our DFT code (2 atoms): 10 s on 8 vCPUs (AMD EPYC).", "r²SCAN+rVV10 single point, with a search for lower states, in our DFT code, 3 runs (50 to 51 atoms): 101 to 301 s each on 8 vCPUs (AMD EPYC, Intel Xeon).", "r²SCAN+rVV10 single point of a reference in our DFT code (2 atoms): 19 s on 8 vCPUs (AMD EPYC)."]}